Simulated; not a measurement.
{"series": "Loss of Me from AlMeₙ(NMe2)₃₋ₙ as a radical, in the gas", "what_changes": "the number of Me ligands, n", "about": "These values are gathered from the members' own records, and the series may have further members that aren't given here. A pair of members is compared in the methods that have both. The methods disagree on it if two put it in opposite orders, each by more than any stated margin, and it's otherwise too close to tell if one is within that margin. Signs are counted likewise. A percentage is null where the mean size is within the margin. Agreement between methods doesn't show that they're right.", "quantities": [{"quantity": "the reaction's enthalpy at 298 K, in kJ/mol", "methods_and_checks": ["Single points, in Gaussian bases, on PBE0-D3(BJ) structures, with shared vibrational and spin–orbit terms. CCSD(T) is in a triple-zeta basis, with MP2's correction to quadruple zeta. A member may never have been made. The check that follows covers only the members that are marked as within it. On 36 measured main-group bond enthalpies (nearly all to H, halogens or alkyls, and none of them to Ga or In), ωB97M-V is off by a mean of 10 kJ/mol (3.1%), and passes the marks that were set beforehand."], "members": [{"member": "AlMe(NMe2)2", "ωB97M-V": 367.5, "PBE0-D3(BJ)": 339.5, "r²SCAN-D4": 323.9, "ωB97M(2)": 356.7, "CCSD(T)": 350.4}, {"member": "AlMe2(NMe2)", "ωB97M-V": 362.5, "PBE0-D3(BJ)": 335.3, "r²SCAN-D4": 322.0, "ωB97M(2)": 354.4, "CCSD(T)": 347.3}, {"member": "AlMe3", "ωB97M-V": 356.5, "PBE0-D3(BJ)": 332.0, "r²SCAN-D4": 319.8, "ωB97M(2)": 351.7, "CCSD(T)": 344.5}], "agreement": {"margin": 4.0, "all methods": {"on_each_member's_sign": {"agree": 3, "disagree": 0}, "on_each_pair's_order": {"agree": 1, "disagree": 0, "too_close_to_tell": 2}}, "PBE0-D3(BJ) against ωB97M-V": {"on_each_member's_sign": {"agree": 3, "disagree": 0}, "on_each_pair's_order": {"agree": 2, "disagree": 0, "too_close_to_tell": 1}, "mean_difference": -26.6, "mean_absolute_difference_as_percent_of_the_mean_size": 7.3, "mean_absolute_difference_in_changes_between_members_as_percent_of_their_mean_size": 31.8}, "r²SCAN-D4 against ωB97M-V": {"on_each_member's_sign": {"agree": 3, "disagree": 0}, "on_each_pair's_order": {"agree": 1, "disagree": 0, "too_close_to_tell": 2}, "mean_difference": -40.3, "mean_absolute_difference_as_percent_of_the_mean_size": 11.1, "mean_absolute_difference_in_changes_between_members_as_percent_of_their_mean_size": 62.7}, "ωB97M(2) against ωB97M-V": {"on_each_member's_sign": {"agree": 3, "disagree": 0}, "on_each_pair's_order": {"agree": 1, "disagree": 0, "too_close_to_tell": 2}, "mean_difference": -7.9, "mean_absolute_difference_as_percent_of_the_mean_size": 2.2, "mean_absolute_difference_in_changes_between_members_as_percent_of_their_mean_size": 54.5}, "CCSD(T) against ωB97M-V": {"on_each_member's_sign": {"agree": 3, "disagree": 0}, "on_each_pair's_order": {"agree": 1, "disagree": 0, "too_close_to_tell": 2}, "mean_difference": -14.8, "mean_absolute_difference_as_percent_of_the_mean_size": 4.1, "mean_absolute_difference_in_changes_between_members_as_percent_of_their_mean_size": 46.4}}}, {"quantity": "the length of the bond that breaks, in Å", "methods_and_checks": ["Relaxed in PBE0-D3(BJ), in the DFT code. On 33 measured gas-phase bond lengths, PBE0-D3(BJ) is off by a mean of 0.009 Å (0.5%), and passes the marks that were set beforehand."], "members": [{"member": "AlMe(NMe2)2", "PBE0-D3(BJ)": 1.952}, {"member": "AlMe2(NMe2)", "PBE0-D3(BJ)": 1.956}, {"member": "AlMe3", "PBE0-D3(BJ)": 1.958}]}]}